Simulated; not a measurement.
{"formula": "La5Mg4Cu4", "space_group": "I4/m", "property": "relaxed structure and formation energy", "method": {"name": "r²SCAN", "program": "dft", "known_error": "On alloys and other crystals with few anions or none in our tests, it missed measured formation enthalpies by 0.05 eV per atom and volumes by 1.5% on average. Its competing phases and elements may have used any of our builds. Put on one zero, their energies agreed within 0.13 meV per atom in nine of ten, but about one magnetic run in fifty ended in another state."}, "notes": ["A learned potential took the relaxation's first steps, and DFT finished it. No distortion of lower symmetry was looked for, except any that an order of spins or orbitals brings, so the crystal may be unstable against one.", "The hull is built from a list of measured and predicted phases of these elements, in the same method. Most of those were relaxed by a learned potential and then loosely by DFT, which in a few left the potential's cell as it was.", "In our tests the cohesive energies of 22 transition metals missed by 0.4 eV per atom on average, and a compound carries its elements' errors in proportion.", "The states at the Fermi level are averaged over about 0.1 eV.", "A label such as La1 counts that element's sites, in the structure's order.", "The formation energy is relative to double hcp La, hcp Mg and fcc Cu.", "Our list of phases has no other structure of this formula, so none was compared."], "structure": {"cell": {"a": 11.584, "c": 4.805}, "sites": [["La", "2a", 0, 0, 0], ["La", "8h", 0.2925, 0.3735, 0], ["Mg", "8h", 0.0982, 0.5849, 0], ["Cu", "8h", 0.0694, 0.257, 0]], "relaxed_in": "r²SCAN", "before_relaxation": {"source": "a calculated one from the Alexandria database", "space_group": "I4/m", "cell": {"a": 11.694, "c": 4.741}, "sites": [["La", "2a", 0, 0, 0], ["La", "8h", 0.294, 0.3725, 0], ["Mg", "8h", 0.1008, 0.5839, 0], ["Cu", "8h", 0.0674, 0.2568, 0]]}}, "values": {"formation_energy_eV_per_atom": -0.105, "energy_above_hull_meV_per_atom": 65, "cohesive_energy_eV_per_atom": 3.34, "band_gap_eV": 0.0, "states_at_fermi_level_per_eV_per_atom": 0.88, "unenhanced_sommerfeld_coefficient_mJ_per_K2_per_mol_of_atoms": 2.06, "density_g_per_cm3": 5.39, "volume_Å3_per_atom": 24.8, "magnetic_order": "none", "dimensions_of_bonding": 3, "is_polar": false, "nearest_neighbours_Å": {"Mg–Cu": 2.67, "La–Cu": 2.92}, "neighbours": {"La1": "4 Cu at 3.08 Å and 8 La at 3.70 Å [cuboctahedron]", "La2": "5 Cu (1 at 2.92, 2 at 3.26 and 2 at 3.35 Å), 4 Mg (1 at 3.33, 2 at 3.41 and 1 at 3.49 Å) and 6 La (2 at 3.70, 2 at 3.86 and 2 at 3.98 Å)", "Mg": "3 Cu (1 at 2.67 and 2 at 2.94 Å), 5 Mg (1 at 3.01 and 4 at 3.21 Å) and 4 La (1 at 3.33, 2 at 3.41 and 1 at 3.49 Å)", "Cu": "3 Mg (1 at 2.67 and 2 at 2.94 Å) and 6 La at 2.92 to 3.35 Å"}, "lowest_mixture_of_other_formulas": [{"formula": "La2MgCu2", "space_group": "P4/mbm", "share_of_atoms": 0.769, "formation_energy_eV_per_atom": -0.175, "structure_is_from": "the Materials Project"}, {"formula": "LaMg2", "space_group": "Fd-3m", "share_of_atoms": 0.231, "formation_energy_eV_per_atom": -0.15, "structure_is_from": "the Materials Project"}], "energy_above_that_mixture_meV_per_atom": 65}, "notes_on_the_results": {"notes": ["No lower state came from starting with parallel or opposed spins."]}, "run_times": {"relaxation_and_ground_state": ["The learned potential PET-MAD, first guess at the structure, which DFT may not use (13 atoms): 17 s on 4 vCPUs (AMD EPYC).", "r²SCAN single point, 2 runs (13 atoms): 21 s (160 k-points, light settings) and 26 s (45 k-points, spin-polarised) on 4 vCPUs.", "r²SCAN single point, 9 runs: from 9 s to 50 s (both of those: 13 atoms, 160 k-points, spin-polarised, light settings) on 16 vCPUs, summing to 3.7 min.", "r²SCAN relaxation, 2 runs (13 atoms, 160 k-points): 13 s (2 steps) and 19 s (6 steps) on 16 vCPUs (Intel Xeon).", "r²SCAN single point with band energies (13 atoms, 160 k-points, bands at 101 k-points): 11 s on 16 vCPUs (AMD EPYC).", "Together these used 75 vCPU-minutes."]}}